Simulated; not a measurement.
{"formula": "Ca2ZnRuO6", "space_group": "C2/m", "property": "Bader charges", "method": {"name": "r²SCAN, with Bader's analysis of the density", "program": "our DFT code", "known_error": "In our tests on over 100 crystals, our DFT code's and VASP's mean charges of an element differed by 0.01 e in the median, and by about 0.3 e at most, in perchlorates, where our DFT code's match a calculation with all the electrons."}, "notes": ["A Bader charge is not an oxidation state: in a salt it's usually smaller, and in an alloy it also counts how the atoms share the space.", "Our own script averages the atoms' charges, and gives any maximum of the density on a bond between two like atoms of a non-metal or metalloid to those atoms.", "Electrons between the atoms, as in an electride, count as an atom's unless the density has a maximum there.", "The remaining notes are on the crystal's structure and ground state.", "Without a U, r²SCAN can turn an insulating oxide or halide with moments into a metal.", "r²SCAN can give a metal moments that are too large, or that the real one lacks, and can choose the wrong order."], "caution": "The crystal's structure or ground state is in some doubt; see the notes after the results.", "structure": {"cell": {"a": 9.393, "b": 5.443, "c": 5.49, "beta": 125.05}, "sites": [["Ca", "4i", 0.2494, 0, 0.7319], ["Zn", "2a", 0, 0, 0], ["Ru", "2d", 0, 0.5, 0.5], ["O", "4i", 0.263, 0, 0.1643], ["O", "8j", 0.0555, 0.2551, 0.3159]], "relaxed_in": "r²SCAN", "starting_structure": "a calculated one from the Alexandria database"}, "values": {"mean_charges_e": {"Ca": 1.62, "Zn": 1.42, "Ru": 2.23, "O": -1.15}, "mean_basin_volumes_Å3": {"Ca": 11.7, "Zn": 8.2, "Ru": 9.2, "O": 12.4}}, "ground_state": {"method": "r²SCAN", "program": "our DFT code", "energy_above_hull_meV_per_atom": 45, "magnetic_order": "ferromagnetic"}, "notes_on_the_results": {"notes": ["The remaining notes are on the crystal's structure and ground state.", "The ground state leaves out spin–orbit coupling, which is strong on Ru, and can change or remove the moments, and with them the order and any gap."]}, "run_times": {"this_property": ["Our DFT code, r²SCAN single point with Bader charges (10 atoms, 972 k-points, spin-polarised): 37 s on 16 vCPUs (AMD EPYC)."]}}